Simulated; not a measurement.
{"material": "amorphous Hf₀.₇Y₀.₃O₁.₈₅ on GaN", "family": "amorphous insulators on GaN and silicon carbide", "design": {"channel": "GaN", "host": "Hf", "guest": "Y", "share": 0.3, "nitrogen": 0}, "what": "one periodic stack of amorphous Hf₀.₇Y₀.₃O₁.₈₅ and GaN(0001), with two interfaces", "formula": "Ga120Hf28Y12H18N120O83", "method": "Quenched from the melt with the learned potential PET-MAD, and partly relaxed in r²SCAN with the channel's inner planes held. The barriers use this stack's line-up, HSE06 edges for the channel, and dielectric-dependent PBE0 edges for the vibrating glass. The channel is two mirrored halves, whose backs are capped with hydrogen and face each other across a gap.", "check_against_measurements": {"summary": "Barriers for holes were compared with 18 photoemission values from three groups, mostly of simple oxides on GaN. A change of insulator within one group's values was 0.63 eV off, against 1.03 eV for predicting no change, but among the metal oxides alone it was hardly better than predicting no change. Barriers for electrons failed the same check (1.6 eV off, no better than no change), and oxynitrides, the interface's own dipole and the other properties are unchecked.", "properties": {"barrier for holes": {"bar": "missed, with an error in a change of 0.63 eV, where 0.5 was allowed and predicting no change gives 1.03", "least_change_taken_as_resolved": "0.65 eV"}}, "failed": {"barrier for electrons": "an error in a change of 1.63 eV, against a bar of 0.50 and 1.60 for predicting no change"}}, "known_limit": "Against 12 measured cases on GaN and SiC, ten of this method's conduction edges were within about 0.8 eV, as often high as low. MgO's was about 3 eV too low, and that of an oxide of Al and Ti 1.5 eV too high. So a change in the barrier for electrons between insulators was no better than predicting none.", "caveats": ["By our own rule, a cell is partly crystallised if its cations' strongest Bragg peak is over half a perfect crystal's. Glassy ones have 0.15 to 0.4 of it, and some lie between.", "The hybrid's gaps of these glasses can miss those of real films by about 2 eV either way. Silica's is 9.9 eV against a measured 8.9 (Afanas'ev and Stesmans, 2000), and MgO's barriers on GaN are 2.3 eV for holes and 0.1 for electrons, against a measured 1.2 and 2.8 (Supardan and colleagues, 2019)."], "against_photoemission": "This very pair wasn't compared. In the check's HfO₂ on GaN, the barrier for holes is 0.31 eV above the median of 2 series of measurements (whose values span 1.3 eV). This design may miss by another amount.", "quench_ps": 13.8, "partly_crystallised": false, "strongest_bragg_peak_of_the_cations": 0.233, "barriers_ev": {"electrons": 1.693, "holes": 1.34}, "r2scan_gap_at_one_k_point_ev": 2.426, "largest_force_left_ev_angstrom": 0.066, "structure_from_learned_potential": {"lattice_angstrom": [[9.567, 5.524, 0.0], [-9.567, 5.524, 0.0], [0.0, 0.0, 46.949]], "sites_fractional": [["Ga", 0.9948, 0.4938, 0.5998], ["Ga", 0.16, 0.8254, 0.597], ["Ga", 0.0028, 0.0011, 0.5975], ["Ga", 0.1631, 0.3276, 0.5973], ["Ga", 0.3291, 0.6634, 0.5972], ["Ga", 0.3413, 0.1583, 0.5958], ["Ga", 0.4982, 0.498, 0.5969], ["Ga", 0.6624, 0.8292, 0.598], ["Ga", 0.4947, 0.9925, 0.5948], ["Ga", 0.665, 0.3341, 0.5983], ["Ga", 0.8293, 0.6627, 0.5984], ["Ga", 0.8228, 0.1612, 0.5987], ["N", 0.1601, 0.6582, 0.5841], ["N", 0.3262, 0.9873, 0.5825], ["N", 0.1725, 0.165, 0.5839], ["N", 0.33, 0.4972, 0.5844], ["N", 0.4971, 0.8267, 0.5829], ["N", 0.501, 0.3338, 0.5831], ["N", 0.6652, 0.6646, 0.5841], ["N", 0.8309, 0.9973, 0.5852], ["N", 0.6599, 0.1649, 0.5834], ["N", 0.833, 0.4987, 0.5849], ["N", 0.9946, 0.8292, 0.5839], ["N", 0.9949, 0.3282, 0.5849], ["Ga", 0.1655, 0.6652, 0.5425], ["Ga", 0.3321, 0.9982, 0.5414], ["Ga", 0.1675, 0.1665, 0.5423], ["Ga", 0.3329, 0.4997, 0.5425], ["Ga", 0.4998, 0.8321, 0.5418], ["Ga", 0.5008, 0.3338, 0.542], ["Ga", 0.667, 0.6666, 0.5424], ["Ga", 0.833, 0.9999, 0.543], ["Ga", 0.6664, 0.1673, 0.5422], ["Ga", 0.8337, 0.5, 0.5429], ["Ga", 0.9991, 0.8326, 0.5425], ["Ga", 0.9991, 0.333, 0.543], ["N", 0.0, 0.5, 0.5287], ["N", 0.1667, 0.8333, 0.5287], ["N", 0.0, 0.0, 0.5287], ["N", 0.1667, 0.3333, 0.5287], ["N", 0.3333, 0.6667, 0.5287], ["N", 0.3333, 0.1667, 0.5287], ["N", 0.5, 0.5, 0.5287], ["N", 0.6667, 0.8333, 0.5287], ["N", 0.5, 0.0, 0.5287], ["N", 0.6667, 0.3333, 0.5287], ["N", 0.8333, 0.6667, 0.5287], ["N", 0.8333, 0.1667, 0.5287], ["Ga", 0.0, 0.5, 0.487], ["Ga", 0.1667, 0.8333, 0.487], ["Ga", 0.0, 0.0, 0.487], ["Ga", 0.1667, 0.3333, 0.487], ["Ga", 0.3333, 0.6667, 0.487], ["Ga", 0.3333, 0.1667, 0.487], ["Ga", 0.5, 0.5, 0.487], ["Ga", 0.6667, 0.8333, 0.487], ["Ga", 0.5, 0.0, 0.487], ["Ga", 0.6667, 0.3333, 0.487], ["Ga", 0.8333, 0.6667, 0.487], ["Ga", 0.8333, 0.1667, 0.487], ["N", 0.1667, 0.6667, 0.4733], ["N", 0.3333, 1.0, 0.4733], ["N", 0.1667, 0.1667, 0.4733], ["N", 0.3333, 0.5, 0.4733], ["N", 0.5, 0.8333, 0.4733], ["N", 0.5, 0.3333, 0.4733], ["N", 0.6667, 0.6667, 0.4733], ["N", 0.8333, 1.0, 0.4733], ["N", 0.6667, 0.1667, 0.4733], ["N", 0.8333, 0.5, 0.4733], ["N", 0.0, 0.8333, 0.4733], ["N", 1.0, 0.3333, 0.4733], ["Ga", 0.1667, 0.6667, 0.4317], ["Ga", 0.3333, 1.0, 0.4317], ["Ga", 0.1667, 0.1667, 0.4317], ["Ga", 0.3333, 0.5, 0.4317], ["Ga", 0.5, 0.8333, 0.4317], ["Ga", 0.5, 0.3333, 0.4317], ["Ga", 0.6667, 0.6667, 0.4317], ["Ga", 0.8333, 1.0, 0.4317], ["Ga", 0.6667, 0.1667, 0.4317], ["Ga", 0.8333, 0.5, 0.4317], ["Ga", 0.0, 0.8333, 0.4317], ["Ga", 1.0, 0.3333, 0.4317], ["N", 0.0, 0.5, 0.418], ["N", 0.1667, 0.8333, 0.418], ["N", 0.0, 0.0, 0.418], ["N", 0.1667, 0.3333, 0.418], ["N", 0.3333, 0.6667, 0.418], ["N", 0.3333, 0.1667, 0.418], ["N", 0.5, 0.5, 0.418], ["N", 0.6667, 0.8333, 0.418], ["N", 0.5, 0.0, 0.418], ["N", 0.6667, 0.3333, 0.418], ["N", 0.8333, 0.6667, 0.418], ["N", 0.8333, 0.1667, 0.418], ["Ga", 0.0, 0.5, 0.3763], ["Ga", 0.1667, 0.8333, 0.3763], ["Ga", 0.0, 0.0, 0.3763], ["Ga", 0.1667, 0.3333, 0.3763], ["Ga", 0.3333, 0.6667, 0.3763], ["Ga", 0.3333, 0.1667, 0.3763], ["Ga", 0.5, 0.5, 0.3763], ["Ga", 0.6667, 0.8333, 0.3763], ["Ga", 0.5, 0.0, 0.3763], ["Ga", 0.6667, 0.3333, 0.3763], ["Ga", 0.8333, 0.6667, 0.3763], ["Ga", 0.8333, 0.1667, 0.3763], ["N", 0.1667, 0.6667, 0.3627], ["N", 0.3333, 1.0, 0.3627], ["N", 0.1667, 0.1667, 0.3627], ["N", 0.3333, 0.5, 0.3627], ["N", 0.5, 0.8333, 0.3627], ["N", 0.5, 0.3333, 0.3627], ["N", 0.6667, 0.6667, 0.3627], ["N", 0.8333, 1.0, 0.3627], ["N", 0.6667, 0.1667, 0.3627], ["N", 0.8333, 0.5, 0.3627], ["N", 0.0, 0.8333, 0.3627], ["N", 1.0, 0.3333, 0.3627], ["H", 0.3333, 1.0, 0.341], ["H", 0.1667, 0.1667, 0.341], ["H", 0.3333, 0.5, 0.341], ["H", 0.5, 0.8333, 0.341], ["H", 0.6667, 0.6667, 0.341], ["H", 0.6667, 0.1667, 0.341], ["H", 0.8333, 0.5, 0.341], ["H", 0.0, 0.8333, 0.341], ["H", 1.0, 0.3333, 0.341], ["Ga", 0.9985, 0.503, 0.9982], ["Ga", 0.169, 0.8331, 0.0008], ["Ga", 0.0045, 0.0033, 0.0005], ["Ga", 0.1691, 0.3381, 0.0006], ["Ga", 0.3345, 0.6675, 0.9991], ["Ga", 0.3332, 0.1626, 0.0012], ["Ga", 0.5006, 0.499, 0.0008], ["Ga", 0.671, 0.8321, 0.0019], ["Ga", 0.5062, 0.9983, 0.9998], ["Ga", 0.6633, 0.3334, 0.9961], ["Ga", 0.8346, 0.6676, 0.0019], ["Ga", 0.8365, 0.165, 0.9988], ["N", 0.1649, 0.6648, 0.0135], ["N", 0.3373, 0.9973, 0.0138], ["N", 0.1715, 0.1717, 0.0142], ["N", 0.3363, 0.5024, 0.0137], ["N", 0.5024, 0.8316, 0.0136], ["N", 0.5006, 0.3317, 0.0133], ["N", 0.6669, 0.6639, 0.0148], ["N", 0.8365, 0.0018, 0.0142], ["N", 0.6702, 0.1697, 0.0117], ["N", 0.8305, 0.4965, 0.0126], ["N", 0.003, 0.8354, 0.0139], ["N", 0.9984, 0.3357, 0.0126], ["Ga", 0.1662, 0.6659, 0.0551], ["Ga", 0.3341, 0.9995, 0.0554], ["Ga", 0.1676, 0.1677, 0.0555], ["Ga", 0.3338, 0.5005, 0.0552], ["Ga", 0.4998, 0.8329, 0.0552], ["Ga", 0.5009, 0.3332, 0.055], ["Ga", 0.6665, 0.6661, 0.0559], ["Ga", 0.8341, 0.0008, 0.0555], ["Ga", 0.6675, 0.1678, 0.0542], ["Ga", 0.8328, 0.4985, 0.0546], ["Ga", 0.0007, 0.834, 0.0555], ["Ga", 0.9994, 0.3338, 0.0547], ["N", 0.0, 0.5, 0.069], ["N", 0.1667, 0.8333, 0.069], ["N", 0.0, 0.0, 0.069], ["N", 0.1667, 0.3333, 0.069], ["N", 0.3333, 0.6667, 0.069], ["N", 0.3333, 0.1667, 0.069], ["N", 0.5, 0.5, 0.069], ["N", 0.6667, 0.8333, 0.069], ["N", 0.5, 0.0, 0.069], ["N", 0.6667, 0.3333, 0.069], ["N", 0.8333, 0.6667, 0.069], ["N", 0.8333, 0.1667, 0.069], ["Ga", 0.0, 0.5, 0.1106], ["Ga", 0.1667, 0.8333, 0.1106], ["Ga", 0.0, 0.0, 0.1106], ["Ga", 0.1667, 0.3333, 0.1106], ["Ga", 0.3333, 0.6667, 0.1106], ["Ga", 0.3333, 0.1667, 0.1106], ["Ga", 0.5, 0.5, 0.1106], ["Ga", 0.6667, 0.8333, 0.1106], ["Ga", 0.5, 0.0, 0.1106], ["Ga", 0.6667, 0.3333, 0.1106], ["Ga", 0.8333, 0.6667, 0.1106], ["Ga", 0.8333, 0.1667, 0.1106], ["N", 0.1667, 0.6667, 0.1243], ["N", 0.3333, 1.0, 0.1243], ["N", 0.1667, 0.1667, 0.1243], ["N", 0.3333, 0.5, 0.1243], ["N", 0.5, 0.8333, 0.1243], ["N", 0.5, 0.3333, 0.1243], ["N", 0.6667, 0.6667, 0.1243], ["N", 0.8333, 1.0, 0.1243], ["N", 0.6667, 0.1667, 0.1243], ["N", 0.8333, 0.5, 0.1243], ["N", 0.0, 0.8333, 0.1243], ["N", 1.0, 0.3333, 0.1243], ["Ga", 0.1667, 0.6667, 0.166], ["Ga", 0.3333, 1.0, 0.166], ["Ga", 0.1667, 0.1667, 0.166], ["Ga", 0.3333, 0.5, 0.166], ["Ga", 0.5, 0.8333, 0.166], ["Ga", 0.5, 0.3333, 0.166], ["Ga", 0.6667, 0.6667, 0.166], ["Ga", 0.8333, 1.0, 0.166], ["Ga", 0.6667, 0.1667, 0.166], ["Ga", 0.8333, 0.5, 0.166], ["Ga", 0.0, 0.8333, 0.166], ["Ga", 1.0, 0.3333, 0.166], ["N", 0.0, 0.5, 0.1796], ["N", 0.1667, 0.8333, 0.1796], ["N", 0.0, 0.0, 0.1796], ["N", 0.1667, 0.3333, 0.1796], ["N", 0.3333, 0.6667, 0.1796], ["N", 0.3333, 0.1667, 0.1796], ["N", 0.5, 0.5, 0.1796], ["N", 0.6667, 0.8333, 0.1796], ["N", 0.5, 0.0, 0.1796], ["N", 0.6667, 0.3333, 0.1796], ["N", 0.8333, 0.6667, 0.1796], ["N", 0.8333, 0.1667, 0.1796], ["Ga", 0.0, 0.5, 0.2213], ["Ga", 0.1667, 0.8333, 0.2213], ["Ga", 0.0, 0.0, 0.2213], ["Ga", 0.1667, 0.3333, 0.2213], ["Ga", 0.3333, 0.6667, 0.2213], ["Ga", 0.3333, 0.1667, 0.2213], ["Ga", 0.5, 0.5, 0.2213], ["Ga", 0.6667, 0.8333, 0.2213], ["Ga", 0.5, 0.0, 0.2213], ["Ga", 0.6667, 0.3333, 0.2213], ["Ga", 0.8333, 0.6667, 0.2213], ["Ga", 0.8333, 0.1667, 0.2213], ["N", 0.1667, 0.6667, 0.2349], ["N", 0.3333, 1.0, 0.2349], ["N", 0.1667, 0.1667, 0.2349], ["N", 0.3333, 0.5, 0.2349], ["N", 0.5, 0.8333, 0.2349], ["N", 0.5, 0.3333, 0.2349], ["N", 0.6667, 0.6667, 0.2349], ["N", 0.8333, 1.0, 0.2349], ["N", 0.6667, 0.1667, 0.2349], ["N", 0.8333, 0.5, 0.2349], ["N", 0.0, 0.8333, 0.2349], ["N", 1.0, 0.3333, 0.2349], ["H", 0.3333, 1.0, 0.2566], ["H", 0.1667, 0.1667, 0.2566], ["H", 0.3333, 0.5, 0.2566], ["H", 0.5, 0.8333, 0.2566], ["H", 0.6667, 0.6667, 0.2566], ["H", 0.6667, 0.1667, 0.2566], ["H", 0.8333, 0.5, 0.2566], ["H", 0.0, 0.8333, 0.2566], ["H", 1.0, 0.3333, 0.2566], ["O", 0.3698, 0.872, 0.9051], ["O", 0.9964, 0.5091, 0.8161], ["Hf", 0.6121, 0.521, 0.8639], ["Hf", 0.6571, 0.4757, 0.7901], ["O", 0.3085, 0.655, 0.961], ["O", 0.995, 0.4886, 0.641], ["O", 0.4559, 0.157, 0.9122], ["O", 0.1145, 0.8904, 0.909], ["Y", 0.3307, 0.2876, 0.6536], ["Hf", 0.4565, 0.3133, 0.935], ["O", 0.5289, 0.9093, 0.789], ["O", 0.2846, 0.5505, 0.9014], ["O", 0.2276, 0.0758, 0.7954], ["O", 0.063, 0.0777, 0.7447], ["O", 0.4652, 0.7004, 0.7429], ["Y", 0.2493, 0.365, 0.8774], ["O", 0.9905, 0.5222, 0.9568], ["O", 0.7278, 0.5403, 0.8286], ["Y", 0.5783, 0.1622, 0.8745], ["O", 0.0332, 0.0396, 0.9629], ["Hf", 0.1666, 0.5215, 0.9353], ["O", 0.1535, 0.357, 0.9616], ["Hf", 0.9877, 0.6902, 0.7316], ["O", 0.4412, 0.5308, 0.8577], ["O", 0.7214, 0.3371, 0.7858], ["O", 0.7991, 0.1678, 0.6369], ["Y", 0.9832, 0.2891, 0.6622], ["O", 0.256, 0.7935, 0.7947], ["O", 0.8385, 0.6755, 0.9624], ["O", 0.5931, 0.0018, 0.6843], ["O", 0.5237, 0.1146, 0.82], ["O", 0.8239, 0.8214, 0.6802], ["O", 0.4997, 0.305, 0.8588], ["Hf", 0.9968, 0.8435, 0.6589], ["O", 0.4607, 0.185, 0.6883], ["Y", 0.9465, 0.4284, 0.7685], ["O", 0.1581, 0.3094, 0.6366], ["Hf", 0.4734, 0.3592, 0.719], ["Hf", 0.5862, 0.158, 0.6572], ["O", 0.8945, 0.0181, 0.9115], ["Hf", 0.3609, 0.9827, 0.9386], ["O", 0.7611, 0.2614, 0.6871], ["Hf", 0.3103, 0.5352, 0.7179], ["O", 0.6225, 0.795, 0.6371], ["O", 0.1273, 0.7938, 0.636], ["O", 0.1983, 0.5886, 0.7457], ["Hf", 0.3609, 0.1798, 0.827], ["O", 0.9173, 0.1314, 0.6977], ["Hf", 0.2218, 0.2074, 0.767], ["O", 0.6368, 0.4974, 0.6897], ["O", 0.0524, 0.3275, 0.8546], ["O", 0.3501, 0.3887, 0.6932], ["Hf", 0.0567, 0.181, 0.9358], ["O", 0.0771, 0.6256, 0.9056], ["O", 0.3274, 0.3957, 0.744], ["Hf", 0.7143, 0.9738, 0.9322], ["Hf", 0.2009, 0.82, 0.8794], ["Hf", 0.3242, 0.0007, 0.7127], ["O", 0.0164, 0.3321, 0.9152], ["Hf", 0.0221, 0.184, 0.826], ["O", 0.5136, 0.4954, 0.9608], ["Hf", 0.6663, 0.127, 0.7891], ["O", 0.6175, 0.7797, 0.9131], ["O", 0.837, 0.6947, 0.9103], ["O", 0.8996, 0.4884, 0.7253], ["O", 0.4665, 0.9809, 0.7362], ["O", 0.276, 0.7266, 0.8523], ["Hf", 0.1586, 0.6575, 0.6633], ["Hf", 0.9394, 0.9696, 0.7141], ["Hf", 0.6402, 0.6489, 0.6632], ["O", 0.3538, 0.1685, 0.7376], ["O", 0.1616, 0.5034, 0.6875], ["Hf", 0.4032, 0.8945, 0.8256], ["O", 0.8175, 0.6643, 0.639], ["Y", 0.9171, 0.8685, 0.8794], ["O", 0.501, 0.9794, 0.6339], ["O", 0.1126, 0.9629, 0.6942], ["O", 0.9272, 0.98, 0.838], ["Y", 0.8139, 0.4738, 0.6762], ["O", 0.3984, 0.1592, 0.633], ["O", 0.649, 0.3339, 0.9558], ["O", 0.1941, 0.8323, 0.7385], ["O", 0.253, 0.2586, 0.9176], ["O", 0.9252, 0.6236, 0.7724], ["O", 0.4593, 0.3392, 0.7979], ["O", 0.6816, 0.3444, 0.638], ["O", 0.8631, 0.773, 0.7336], ["Y", 0.0392, 0.7151, 0.8111], ["O", 0.7774, 0.3574, 0.8829], ["Y", 0.9811, 0.4765, 0.8628], ["O", 0.8061, 0.1141, 0.812], ["Hf", 0.484, 0.8259, 0.6621], ["O", 0.1752, 0.8387, 0.9605], ["O", 0.7044, 0.7402, 0.8604], ["Hf", 0.7362, 0.0986, 0.715], ["O", 0.6088, 0.5123, 0.7474], ["O", 0.6863, 0.7163, 0.788], ["O", 0.1035, 0.2689, 0.7892], ["O", 0.0051, 0.6812, 0.6855], ["O", 0.0315, 0.0033, 0.6358], ["Hf", 0.3498, 0.7945, 0.7575], ["Hf", 0.0023, 0.7142, 0.9351], ["O", 0.6773, 0.0994, 0.9086], ["Y", 0.7121, 0.8667, 0.8231], ["O", 0.5591, 0.8993, 0.8483], ["Hf", 0.6608, 0.7232, 0.7476], ["O", 0.7427, 0.925, 0.7313], ["O", 0.4982, 0.4913, 0.6365], ["O", 0.3175, 0.6827, 0.6368], ["O", 0.3505, 0.1472, 0.9621], ["O", 0.5149, 0.986, 0.9599], ["O", 0.5706, 0.4848, 0.9079], ["O", 0.3149, 0.8284, 0.6844], ["O", 0.8399, 0.1504, 0.9582], ["O", 0.6907, 0.8241, 0.9631], ["Hf", 0.6718, 0.6574, 0.9373], ["O", 0.2069, 0.207, 0.8437], ["Y", 0.4599, 0.7243, 0.88], ["Y", 0.8089, 0.3092, 0.929], ["O", 0.3157, 0.9885, 0.8517], ["O", 0.785, 0.1935, 0.7528], ["O", 0.4927, 0.6733, 0.687], ["O", 0.0175, 0.7428, 0.8568]]}, "structure_after_r2scan": {"lattice_angstrom": [[9.567, 5.524, 0.0], [-9.567, 5.524, 0.0], [0.0, 0.0, 46.949]], "sites_fractional": [["Ga", 0.9976, 0.4959, 0.6002], ["Ga", 0.1625, 0.8273, 0.5973], ["Ga", 0.0047, 0.0026, 0.5975], ["Ga", 0.1657, 0.3292, 0.5975], ["Ga", 0.3317, 0.6657, 0.5974], ["Ga", 0.3429, 0.1599, 0.5962], ["Ga", 0.5017, 0.5009, 0.5969], ["Ga", 0.6652, 0.8312, 0.5979], ["Ga", 0.4975, 0.9949, 0.595], ["Ga", 0.6674, 0.3366, 0.5984], ["Ga", 0.8327, 0.6654, 0.5987], ["Ga", 0.8257, 0.1637, 0.5989], ["N", 0.1626, 0.6602, 0.5843], ["N", 0.3289, 0.9893, 0.5827], ["N", 0.1743, 0.1666, 0.5839], ["N", 0.3325, 0.4993, 0.5846], ["N", 0.4995, 0.8288, 0.5831], ["N", 0.5034, 0.3358, 0.5832], ["N", 0.6685, 0.667, 0.5841], ["N", 0.8331, 0.9995, 0.5852], ["N", 0.6626, 0.1673, 0.5836], ["N", 0.8358, 0.5009, 0.5851], ["N", 0.9976, 0.831, 0.584], ["N", 0.9977, 0.3304, 0.5852], ["Ga", 0.1656, 0.6654, 0.5427], ["Ga", 0.3323, 0.9983, 0.5416], ["Ga", 0.1679, 0.1668, 0.5424], ["Ga", 0.3332, 0.4999, 0.5426], ["Ga", 0.5, 0.8324, 0.542], ["Ga", 0.5011, 0.334, 0.5421], ["Ga", 0.6674, 0.667, 0.5425], ["Ga", 0.8332, 0.0002, 0.543], ["Ga", 0.6667, 0.1676, 0.5424], ["Ga", 0.8341, 0.5004, 0.543], ["Ga", 0.9994, 0.8328, 0.5426], ["Ga", 0.9995, 0.3334, 0.5431], ["N", 0.0, 0.5, 0.5287], ["N", 0.1667, 0.8333, 0.5287], ["N", 0.0, 0.0, 0.5287], ["N", 0.1667, 0.3333, 0.5287], ["N", 0.3333, 0.6667, 0.5287], ["N", 0.3333, 0.1667, 0.5287], ["N", 0.5, 0.5, 0.5287], ["N", 0.6667, 0.8333, 0.5287], ["N", 0.5, 0.0, 0.5287], ["N", 0.6667, 0.3333, 0.5287], ["N", 0.8333, 0.6667, 0.5287], ["N", 0.8333, 0.1667, 0.5287], ["Ga", 0.0, 0.5, 0.487], ["Ga", 0.1667, 0.8333, 0.487], ["Ga", 0.0, 0.0, 0.487], ["Ga", 0.1667, 0.3333, 0.487], ["Ga", 0.3333, 0.6667, 0.487], ["Ga", 0.3333, 0.1667, 0.487], ["Ga", 0.5, 0.5, 0.487], ["Ga", 0.6667, 0.8333, 0.487], ["Ga", 0.5, 0.0, 0.487], ["Ga", 0.6667, 0.3333, 0.487], ["Ga", 0.8333, 0.6667, 0.487], ["Ga", 0.8333, 0.1667, 0.487], ["N", 0.1667, 0.6667, 0.4733], ["N", 0.3333, 1.0, 0.4733], ["N", 0.1667, 0.1667, 0.4733], ["N", 0.3333, 0.5, 0.4733], ["N", 0.5, 0.8333, 0.4733], ["N", 0.5, 0.3333, 0.4733], ["N", 0.6667, 0.6667, 0.4733], ["N", 0.8333, 1.0, 0.4733], ["N", 0.6667, 0.1667, 0.4733], ["N", 0.8333, 0.5, 0.4733], ["N", 0.0, 0.8333, 0.4733], ["N", 1.0, 0.3333, 0.4733], ["Ga", 0.1667, 0.6667, 0.4317], ["Ga", 0.3333, 1.0, 0.4317], ["Ga", 0.1667, 0.1667, 0.4317], ["Ga", 0.3333, 0.5, 0.4317], ["Ga", 0.5, 0.8333, 0.4317], ["Ga", 0.5, 0.3333, 0.4317], ["Ga", 0.6667, 0.6667, 0.4317], ["Ga", 0.8333, 1.0, 0.4317], ["Ga", 0.6667, 0.1667, 0.4317], ["Ga", 0.8333, 0.5, 0.4317], ["Ga", 0.0, 0.8333, 0.4317], ["Ga", 1.0, 0.3333, 0.4317], ["N", 0.0, 0.5, 0.418], ["N", 0.1667, 0.8333, 0.418], ["N", 0.0, 0.0, 0.418], ["N", 0.1667, 0.3333, 0.418], ["N", 0.3333, 0.6667, 0.418], ["N", 0.3333, 0.1667, 0.418], ["N", 0.5, 0.5, 0.418], ["N", 0.6667, 0.8333, 0.418], ["N", 0.5, 0.0, 0.418], ["N", 0.6667, 0.3333, 0.418], ["N", 0.8333, 0.6667, 0.418], ["N", 0.8333, 0.1667, 0.418], ["Ga", 0.0, 0.5, 0.3763], ["Ga", 0.1667, 0.8333, 0.3763], ["Ga", 0.0, 0.0, 0.3763], ["Ga", 0.1667, 0.3333, 0.3763], ["Ga", 0.3333, 0.6667, 0.3763], ["Ga", 0.3333, 0.1667, 0.3763], ["Ga", 0.5, 0.5, 0.3763], ["Ga", 0.6667, 0.8333, 0.3763], ["Ga", 0.5, 0.0, 0.3763], ["Ga", 0.6667, 0.3333, 0.3763], ["Ga", 0.8333, 0.6667, 0.3763], ["Ga", 0.8333, 0.1667, 0.3763], ["N", 0.1667, 0.6667, 0.3627], ["N", 0.3333, 1.0, 0.3627], ["N", 0.1667, 0.1667, 0.3627], ["N", 0.3333, 0.5, 0.3627], ["N", 0.5, 0.8333, 0.3627], ["N", 0.5, 0.3333, 0.3627], ["N", 0.6667, 0.6667, 0.3627], ["N", 0.8333, 1.0, 0.3627], ["N", 0.6667, 0.1667, 0.3627], ["N", 0.8333, 0.5, 0.3627], ["N", 0.0, 0.8333, 0.3627], ["N", 1.0, 0.3333, 0.3627], ["H", 0.3333, 1.0, 0.341], ["H", 0.1667, 0.1667, 0.341], ["H", 0.3333, 0.5, 0.341], ["H", 0.5, 0.8333, 0.341], ["H", 0.6667, 0.6667, 0.341], ["H", 0.6667, 0.1667, 0.341], ["H", 0.8333, 0.5, 0.341], ["H", 0.0, 0.8333, 0.341], ["H", 1.0, 0.3333, 0.341], ["Ga", 0.9975, 0.5051, 0.9983], ["Ga", 0.1678, 0.8346, 0.001], ["Ga", 0.0035, 0.0063, 0.0001], ["Ga", 0.167, 0.3396, 0.0004], ["Ga", 0.3332, 0.6688, 0.9987], ["Ga", 0.332, 0.1646, 0.0015], ["Ga", 0.4999, 0.5015, 0.001], ["Ga", 0.6698, 0.8341, 0.0015], ["Ga", 0.5034, 0.9998, 0.9998], ["Ga", 0.6618, 0.3353, 0.9972], ["Ga", 0.8334, 0.6694, 0.0017], ["Ga", 0.8339, 0.1659, 0.9989], ["N", 0.1647, 0.6664, 0.0135], ["N", 0.3358, 0.9991, 0.0141], ["N", 0.1701, 0.1738, 0.0142], ["N", 0.3346, 0.5037, 0.0136], ["N", 0.501, 0.833, 0.0134], ["N", 0.4991, 0.3339, 0.0137], ["N", 0.6663, 0.6664, 0.0147], ["N", 0.8353, 0.0031, 0.0141], ["N", 0.6682, 0.1706, 0.0121], ["N", 0.8301, 0.4992, 0.0128], ["N", 0.0021, 0.8379, 0.0137], ["N", 0.9968, 0.3368, 0.0126], ["Ga", 0.1662, 0.666, 0.055], ["Ga", 0.3339, 0.9997, 0.0555], ["Ga", 0.1673, 0.168, 0.0554], ["Ga", 0.3335, 0.5007, 0.0551], ["Ga", 0.4996, 0.833, 0.055], ["Ga", 0.5006, 0.3336, 0.0551], ["Ga", 0.6665, 0.6665, 0.0558], ["Ga", 0.8339, 0.0009, 0.0554], ["Ga", 0.6672, 0.1677, 0.0543], ["Ga", 0.8328, 0.499, 0.0547], ["Ga", 0.0005, 0.8344, 0.0553], ["Ga", 0.9991, 0.3339, 0.0546], ["N", 0.0, 0.5, 0.069], ["N", 0.1667, 0.8333, 0.069], ["N", 0.0, 0.0, 0.069], ["N", 0.1667, 0.3333, 0.069], ["N", 0.3333, 0.6667, 0.069], ["N", 0.3333, 0.1667, 0.069], ["N", 0.5, 0.5, 0.069], ["N", 0.6667, 0.8333, 0.069], ["N", 0.5, 0.0, 0.069], ["N", 0.6667, 0.3333, 0.069], ["N", 0.8333, 0.6667, 0.069], ["N", 0.8333, 0.1667, 0.069], ["Ga", 0.0, 0.5, 0.1106], ["Ga", 0.1667, 0.8333, 0.1106], ["Ga", 0.0, 0.0, 0.1106], ["Ga", 0.1667, 0.3333, 0.1106], ["Ga", 0.3333, 0.6667, 0.1106], ["Ga", 0.3333, 0.1667, 0.1106], ["Ga", 0.5, 0.5, 0.1106], ["Ga", 0.6667, 0.8333, 0.1106], ["Ga", 0.5, 0.0, 0.1106], ["Ga", 0.6667, 0.3333, 0.1106], ["Ga", 0.8333, 0.6667, 0.1106], ["Ga", 0.8333, 0.1667, 0.1106], ["N", 0.1667, 0.6667, 0.1243], ["N", 0.3333, 1.0, 0.1243], ["N", 0.1667, 0.1667, 0.1243], ["N", 0.3333, 0.5, 0.1243], ["N", 0.5, 0.8333, 0.1243], ["N", 0.5, 0.3333, 0.1243], ["N", 0.6667, 0.6667, 0.1243], ["N", 0.8333, 1.0, 0.1243], ["N", 0.6667, 0.1667, 0.1243], ["N", 0.8333, 0.5, 0.1243], ["N", 0.0, 0.8333, 0.1243], ["N", 1.0, 0.3333, 0.1243], ["Ga", 0.1667, 0.6667, 0.166], ["Ga", 0.3333, 1.0, 0.166], ["Ga", 0.1667, 0.1667, 0.166], ["Ga", 0.3333, 0.5, 0.166], ["Ga", 0.5, 0.8333, 0.166], ["Ga", 0.5, 0.3333, 0.166], ["Ga", 0.6667, 0.6667, 0.166], ["Ga", 0.8333, 1.0, 0.166], ["Ga", 0.6667, 0.1667, 0.166], ["Ga", 0.8333, 0.5, 0.166], ["Ga", 0.0, 0.8333, 0.166], ["Ga", 1.0, 0.3333, 0.166], ["N", 0.0, 0.5, 0.1796], ["N", 0.1667, 0.8333, 0.1796], ["N", 0.0, 0.0, 0.1796], ["N", 0.1667, 0.3333, 0.1796], ["N", 0.3333, 0.6667, 0.1796], ["N", 0.3333, 0.1667, 0.1796], ["N", 0.5, 0.5, 0.1796], ["N", 0.6667, 0.8333, 0.1796], ["N", 0.5, 0.0, 0.1796], ["N", 0.6667, 0.3333, 0.1796], ["N", 0.8333, 0.6667, 0.1796], ["N", 0.8333, 0.1667, 0.1796], ["Ga", 0.0, 0.5, 0.2213], ["Ga", 0.1667, 0.8333, 0.2213], ["Ga", 0.0, 0.0, 0.2213], ["Ga", 0.1667, 0.3333, 0.2213], ["Ga", 0.3333, 0.6667, 0.2213], ["Ga", 0.3333, 0.1667, 0.2213], ["Ga", 0.5, 0.5, 0.2213], ["Ga", 0.6667, 0.8333, 0.2213], ["Ga", 0.5, 0.0, 0.2213], ["Ga", 0.6667, 0.3333, 0.2213], ["Ga", 0.8333, 0.6667, 0.2213], ["Ga", 0.8333, 0.1667, 0.2213], ["N", 0.1667, 0.6667, 0.2349], ["N", 0.3333, 1.0, 0.2349], ["N", 0.1667, 0.1667, 0.2349], ["N", 0.3333, 0.5, 0.2349], ["N", 0.5, 0.8333, 0.2349], ["N", 0.5, 0.3333, 0.2349], ["N", 0.6667, 0.6667, 0.2349], ["N", 0.8333, 1.0, 0.2349], ["N", 0.6667, 0.1667, 0.2349], ["N", 0.8333, 0.5, 0.2349], ["N", 0.0, 0.8333, 0.2349], ["N", 1.0, 0.3333, 0.2349], ["H", 0.3333, 1.0, 0.2566], ["H", 0.1667, 0.1667, 0.2566], ["H", 0.3333, 0.5, 0.2566], ["H", 0.5, 0.8333, 0.2566], ["H", 0.6667, 0.6667, 0.2566], ["H", 0.6667, 0.1667, 0.2566], ["H", 0.8333, 0.5, 0.2566], ["H", 0.0, 0.8333, 0.2566], ["H", 1.0, 0.3333, 0.2566], ["O", 0.3666, 0.8725, 0.9057], ["O", 0.9975, 0.4924, 0.8215], ["Hf", 0.6256, 0.5371, 0.8645], ["Hf", 0.6597, 0.4813, 0.79], ["O", 0.3086, 0.6565, 0.9604], ["O", 0.0013, 0.4935, 0.6413], ["O", 0.4573, 0.1646, 0.9128], ["O", 0.1204, 0.9002, 0.9105], ["Y", 0.3395, 0.2965, 0.6535], ["Hf", 0.4552, 0.3176, 0.936], ["O", 0.538, 0.9198, 0.7895], ["O", 0.2674, 0.5389, 0.8992], ["O", 0.2431, 0.0811, 0.7944], ["O", 0.0732, 0.0853, 0.7453], ["O", 0.4755, 0.7077, 0.743], ["Y", 0.2786, 0.3642, 0.8759], ["O", 0.9895, 0.5277, 0.9573], ["O", 0.7284, 0.5402, 0.8288], ["Y", 0.5793, 0.1744, 0.8746], ["O", 0.0308, 0.0497, 0.9627], ["Hf", 0.1626, 0.5248, 0.935], ["O", 0.1493, 0.361, 0.9615], ["Hf", 0.0004, 0.6965, 0.7329], ["O", 0.456, 0.5504, 0.858], ["O", 0.7261, 0.3449, 0.785], ["O", 0.8051, 0.1737, 0.6372], ["Y", 0.9902, 0.2936, 0.6629], ["O", 0.2649, 0.793, 0.795], ["O", 0.8358, 0.6783, 0.9624], ["O", 0.6035, 0.0058, 0.6843], ["O", 0.5332, 0.124, 0.8209], ["O", 0.8314, 0.8239, 0.6813], ["O", 0.4934, 0.3173, 0.8598], ["Hf", 0.0052, 0.8499, 0.6595], ["O", 0.4744, 0.1917, 0.6885], ["Y", 0.9521, 0.4277, 0.7677], ["O", 0.164, 0.314, 0.6368], ["Hf", 0.4827, 0.3651, 0.7188], ["Hf", 0.5998, 0.1638, 0.6572], ["O", 0.8925, 0.0258, 0.9114], ["Hf", 0.3544, 0.9862, 0.9383], ["O", 0.7722, 0.2676, 0.6875], ["Hf", 0.3209, 0.543, 0.7178], ["O", 0.631, 0.8008, 0.6372], ["O", 0.1337, 0.799, 0.6363], ["O", 0.2076, 0.5955, 0.7456], ["Hf", 0.3685, 0.1844, 0.8262], ["O", 0.9264, 0.1371, 0.6984], ["Hf", 0.2337, 0.2159, 0.7673], ["O", 0.6447, 0.5031, 0.6896], ["O", 0.0683, 0.319, 0.8583], ["O", 0.3586, 0.3946, 0.6932], ["Hf", 0.0544, 0.1881, 0.935], ["O", 0.0788, 0.6344, 0.9059], ["O", 0.3374, 0.4037, 0.744], ["Hf", 0.7115, 0.9766, 0.9314], ["Hf", 0.2015, 0.8328, 0.8791], ["Hf", 0.3368, 0.0094, 0.7128], ["O", 0.0032, 0.3381, 0.9161], ["Hf", 0.0278, 0.1902, 0.8263], ["O", 0.5134, 0.501, 0.9612], ["Hf", 0.6736, 0.1362, 0.7892], ["O", 0.6124, 0.7816, 0.9125], ["O", 0.8368, 0.7024, 0.91], ["O", 0.9077, 0.4939, 0.7259], ["O", 0.4802, 0.99, 0.7362], ["O", 0.2661, 0.7327, 0.8518], ["Hf", 0.1662, 0.663, 0.6638], ["Hf", 0.9502, 0.9763, 0.7149], ["Hf", 0.65, 0.6558, 0.6633], ["O", 0.3633, 0.1754, 0.7375], ["O", 0.1683, 0.5081, 0.6878], ["Hf", 0.4087, 0.9021, 0.8256], ["O", 0.825, 0.6695, 0.6392], ["Y", 0.9231, 0.8822, 0.8788], ["O", 0.5088, 0.9847, 0.634], ["O", 0.1218, 0.9716, 0.6942], ["O", 0.9282, 0.9896, 0.838], ["Y", 0.8227, 0.4802, 0.6766], ["O", 0.4007, 0.1632, 0.6332], ["O", 0.6442, 0.3368, 0.9574], ["O", 0.2076, 0.8411, 0.7384], ["O", 0.2523, 0.2619, 0.9182], ["O", 0.9491, 0.6291, 0.7737], ["O", 0.4626, 0.3461, 0.7974], ["O", 0.6884, 0.3495, 0.6381], ["O", 0.8761, 0.7798, 0.7351], ["Y", 0.0494, 0.6976, 0.8147], ["O", 0.7797, 0.3641, 0.8847], ["Y", 0.9971, 0.4608, 0.8686], ["O", 0.8138, 0.1268, 0.8125], ["Hf", 0.4918, 0.8309, 0.662], ["O", 0.1726, 0.8407, 0.961], ["O", 0.7196, 0.7499, 0.8595], ["Hf", 0.7438, 0.1021, 0.7154], ["O", 0.6183, 0.5191, 0.7471], ["O", 0.6921, 0.7202, 0.788], ["O", 0.1144, 0.2749, 0.7897], ["O", 0.0143, 0.6873, 0.6863], ["O", 0.0305, 0.0041, 0.6358], ["Hf", 0.3597, 0.801, 0.7576], ["Hf", 0.0007, 0.7195, 0.935], ["O", 0.6706, 0.1003, 0.9083], ["Y", 0.715, 0.8716, 0.8229], ["O", 0.5541, 0.8912, 0.8481], ["Hf", 0.6709, 0.7289, 0.7476], ["O", 0.7527, 0.9311, 0.7319], ["O", 0.5066, 0.4982, 0.6364], ["O", 0.3237, 0.6871, 0.6369], ["O", 0.3468, 0.1507, 0.9625], ["O", 0.5062, 0.9886, 0.9602], ["O", 0.5679, 0.4882, 0.9083], ["O", 0.3241, 0.8325, 0.6846], ["O", 0.8312, 0.1509, 0.9585], ["O", 0.6887, 0.8282, 0.9628], ["Hf", 0.6704, 0.6622, 0.9369], ["O", 0.2105, 0.202, 0.8428], ["Y", 0.4455, 0.7263, 0.8812], ["Y", 0.7973, 0.3086, 0.9302], ["O", 0.3317, 0.0025, 0.8532], ["O", 0.7939, 0.1994, 0.7532], ["O", 0.5018, 0.6798, 0.6871], ["O", 0.0267, 0.7756, 0.8563]]}, "definitions": "The barrier for holes is the channel's valence edge less the insulator's, and that for electrons is the insulator's conduction edge less the channel's. By our own rule, the glass's valence edge passes over one filled level for every 20 anions, which in oxides usually puts it 0.2 to 0.7 eV under the highest, and with nitrogen can put it further. Its conduction edge passes over up to as many empty levels that are spread over fewer than ten atoms.", "run_times": ["r²SCAN and HSE06 on the channel's crystal (4 atoms): 11 s on 16 vCPUs (Intel Xeon).", "melt, quench and vibrations of the glass with PET-MAD, 6 runs (97 atoms): 1,533 to 2,542 s each on 4 vCPUs (AMD EPYC).", "r²SCAN relaxation of the glass in the DFT code, 6 runs (97 atoms): 140 to 791 s each on 16 vCPUs (AMD EPYC, Intel Xeon).", "levels of the glass in the DFT code, once with HSE06 and twice with dielectric-dependent PBE0, 6 runs (97 atoms): 467 to 721 s each on 16 vCPUs (AMD EPYC, Intel Xeon).", "melt and quench of the insulator on the channel with PET-MAD, 10 runs (291 atoms): 1,187 to 2,361 s each on 16 vCPUs (AMD EPYC, Intel Xeon).", "r²SCAN relaxation of the stack in the DFT code, 10 runs (381 atoms): 486 to 1,016 s each on 16 vCPUs (AMD EPYC, Intel Xeon)."]}